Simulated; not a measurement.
{"formula": "BaRuV2O8", "space_group": "C2/m", "property": "orbital make-up of the electronic states", "method": {"name": "r²SCAN, with Löwdin's projections of the states", "program": "our DFT code", "known_error": "In our tests on 61 crystals, our DFT code and VASP agreed within 0.05 eV on a centre and 1 point on a share nine times in ten, but another choice of orbitals often changes a share by 10 to 60% of itself, and typically moves a centre by 0.1 eV, or by 0.3 for an early metal's d and 0.7 for a metal's p."}, "notes": ["Our DFT code projects the states on free atoms' orbitals, made orthogonal by Löwdin's method, and our own script averages over energy, so counts and shares are approximate.", "A shell's centre is the mean energy of the middle 80% of its filled states, over all its element's atoms, and its marks are the means around their 10% and 90% points. Its count includes its share of the bonds, so a formally empty shell has one too.", "What a shell has below the lowest energy that is counted, as in the 2s bands of N, O and F, is left out, so its count can be short.", "Energies are from the valence-band top, and states are counted down to −12 eV, or −17 for Ba 5p. A shell may have gaps between its marks, so its centre is a mean and needn't be a level. Weight in a distant band can pull a mark far out, and the centre too.", "The shares of the highest filled and the lowest empty state are means over any states that are degenerate with them. Those within 0.3 eV can differ, since a flatter band nearby can outweigh that state.", "The rest of the states lies in shells that aren't named, such as most elements' outer s, or in no orbital, as between the atoms. Most metals' empty p shells aren't projected on, so their neighbours' counts and shares take in part of that weight.", "The empty d shell of Ba is projected on for the shares, and not for the counts.", "The d shell of Ba is wide enough to take in part of the neighbours' states, so its weight in the filled states can be too high.", "These states are calculated without spin–orbit coupling, which would split Ba 5p.", "The remaining notes are on the crystal's structure and ground state.", "r²SCAN can choose the wrong magnetic order, or give one to a crystal that really has none."], "caution": "The crystal's structure or ground state is in some doubt; see the notes after the results.", "structure": {"cell": {"a": 8.65, "b": 5.595, "c": 7.59, "beta": 93.69}, "sites": [["Ba", "2a", 0, 0, 0], ["Ru", "2c", 0, 0, 0.5], ["V", "4i", 0.3714, 0, 0.7048], ["O", "4i", 0.2252, 0, 0.5477], ["O", "4i", 0.3115, 0, 0.9077], ["O", "8j", -0.0152, 0.241, 0.6854]], "relaxed_in": "r²SCAN", "starting_structure": "a calculated one from the Open Quantum Materials Database"}, "values": {"filled_shells": {"Ba 5p": {"electrons_per_atom": 5.9, "centre_eV": -12.03, "lower_mark_eV": -12.1, "upper_mark_eV": -11.4}, "Ru 4d": {"electrons_per_atom": 5.7, "centre_eV": -4.1, "lower_mark_eV": -6.9, "upper_mark_eV": -0.5}, "V 3d": {"electrons_per_atom": 3.0, "centre_eV": -4.69, "lower_mark_eV": -6.4, "upper_mark_eV": -2.7}, "O 2p": {"electrons_per_atom": 4.8, "centre_eV": -3.98, "lower_mark_eV": -6.3, "upper_mark_eV": -2.3}}, "shares_within_0.3_eV_of_the_valence_band_top_percent": {"Ru 4d": 60, "O 2p": 23, "V 3d": 14, "Ba 5d": 1, "the rest": 2}, "shares_within_0.3_eV_of_the_conduction_band_bottom_percent": {"Ru 4d": 62, "O 2p": 20, "V 3d": 15, "Ba 5d": 1, "the rest": 2}, "shares_of_the_highest_filled_state_percent": {"Ru 4d": 58, "O 2p": 28, "V 3d": 10, "the rest": 3}, "shares_of_the_lowest_empty_state_percent": {"Ru 4d": 61, "V 3d": 21, "O 2p": 16, "Ba 5d": 1, "the rest": 2}, "other_spins_edge_below_the_valence_band_top_eV": 0.59, "other_spins_edge_above_the_conduction_band_bottom_eV": 1.33, "top_and_bottom_have_opposite_spins": false}, "ground_state": {"method": "r²SCAN", "program": "our DFT code", "energy_above_hull_meV_per_atom": 26, "magnetic_order": "ferromagnetic", "kind_of_order_is_decided_in_this_method": false}, "notes_on_the_results": {"notes": ["The highest energy at which Ba 5p holds most of the states is −11.89 eV, and the next band begins 4.65 eV above that.", "The remaining notes are on the crystal's structure and ground state.", "A distortion to a lower symmetry strains the crystal by up to 0.6% and shifts atoms by up to 0.04 Å, which is averaged out in the structure that is given.", "Without a U, the gap in r²SCAN of a compound with moments on an open d shell can be several times too narrow.", "The ground state leaves out spin–orbit coupling, which is strong on Ru, and can change or remove the moments, and with them the order and any gap."]}, "run_times": {"this_property": ["Our DFT code, r²SCAN single point with density of states, 2 runs (24 atoms, 96 k-points, 539-point k-mesh for the density of states, spin-polarised): 6.8 to 7.1 min each on 16 vCPUs (Intel Xeon).", "Of these, the runs added for the analysis of the shells (methods run: r²SCAN) used 1.9 vCPU-hours.", "Of these, the runs added for the analysis of the band edges (methods run: r²SCAN) used 1.8 vCPU-hours.", "A calculation may also rest on runs that weren't added for it."]}}